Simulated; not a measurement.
{"formula": "AlTaO4", "space_group": "I4_1md", "property": "point defect", "of": {"defect": "interstitial O"}, "method": {"name": "r²SCAN supercell at one k-point, searched from several starting structures in PBEsol, corrected for its size, and set against HSE06's band edges", "program": "VASP 6.6.1, with our DFT code for the band edges and the permittivity, and pydefect 0.10.1 for the correction"}, "notes": ["Charges from 0 to −2 were calculated, in a supercell of 96 atoms whose images lie 10.9 Å apart. There, at one mean-value k-point, away from Γ, VASP relaxed nine defect structures with PBEsol, and then, with r²SCAN, the best at each charge that the defect held. A relaxation stops, often at its first step in the second functional, once it is predicted to gain under 4 meV more in the first or 8 meV in the second, and that gain is counted. One that runs out of steps may have up to 50 meV left. The size correction (after Kumagai and Oba) uses a static permittivity of 18 to 35 by axis.", "Only its likeliest places were calculated, so a lower one may have been missed. Only the nearest neighbours are listed, so longer bonds may be left out. In such a compound of Ta, HSE06's gap may be too wide as well as too narrow, and the levels' depths err with it. The edges' error also passes into the formation energies of charged states, and of those with a shallow or localised carrier.", "The remaining notes are on the crystal's structure and ground state.", "In a wide-gap oxide of Ti, V, Nb, Ta, Mo or W, the gap in r²SCAN is typically 0 to 15% below the measured edge of absorption, by our tests."], "caution": "Some of these results are doubtful; see the notes after them.", "structure": {"cell": {"a": 6.468, "c": 5.914}, "sites": [["Al", "4a", 0, 0, 0], ["Ta", "4a", 0, 0, 0.4895], ["O", "8b", 0, 0.1941, 0.7623], ["O", "8b", 0, 0.1997, 0.2486]], "relaxed_in": "r²SCAN", "starting_structure": "a calculated one from the Alexandria database"}, "values": {"host_band_gap_eV": 4.28, "stable_charges": [0, -2], "further_charges_may_be_stable": true, "transition_levels": [{"charges": "0/-2", "above_valence_band_eV": 2.25, "below_conduction_band_eV": 2.02}], "formation_energy_with_fermi_level_at_valence_band_top_eV": {"0": 3.49, "-2": 8.0}, "formation_energy_with_fermi_level_in_mid_gap_eV": 3.49, "growth_for_these_energies": {"favours_the_defect": "most", "chemical_potentials_from_elements_at_0_K_eV": {"O": -1.1}, "in_equilibrium_with": ["the phases into which the crystal would decompose, in its place", "O₂ gas at 1000 K and 1 bar"]}, "opposite_growth": {"chemical_potentials_from_elements_at_0_K_eV": {"O": -4.23}, "in_equilibrium_with": ["the phases into which the crystal would decompose, in its place", "solid Al₂O₃ from the Materials Project", "solid Ta₂O₅ (structure by analogy)", "solid Al₂Ta₆O₁₁ from our own calculations"], "adds_to_formation_energy_eV": 3.13}}, "ground_state": {"method": "r²SCAN", "program": "our DFT code", "energy_above_hull_meV_per_atom": 42, "magnetic_order": "none"}, "notes_on_the_results": {"notes": ["Aligned by the mean electrostatic potential, HSE06's valence-band top lies 0.77 eV below r²SCAN's, and its conduction-band bottom 0.31 eV above r²SCAN's, whose gap is 3.19 eV with the supercell's settings. These values leave out spin–orbit coupling, which narrows the ground state's gap by 0.03 eV. Unless it is said below, a deep level stays put while those edges move, so its depth changes by that edge's shift.", "The level (0/−2) takes more than one electron at once (negative U), and there the charge −1 lies 0.59 eV higher with its hole self-trapped (and its self-interaction taken out).", "At a charge of −2, it has 2 Ta at 1.98 to 2.06 Å, 1 Al at 2.00 Å and 3 O at 2.17 to 2.29 Å, and one O atom has moved 1.1 Å away from it. At a charge of 0, it has 1 O at 1.48 Å.", "These energies put the crystal 14 meV per atom above its competing phases of other formulas, which is within the functional's error, so it is taken as level with them, which narrows the chemical potentials' range or fixes them. From its element at 0 K, whatever else that would form, it costs 1.10 eV less.", "No run was made at a positive charge, since the search stops where PBEsol shows no level of the defect's own for more holes, so such a state isn't ruled out.", "These further numbers aren't settled. The distortion that traps the hole costs 1.54 eV, so that its light would peak at 1.08 eV.", "With the Fermi level at the valence-band top, the formation energy is 6.34 eV at a charge of −1. By these runs that charge is never stable.", "O₂ is taken as no richer than at 1000 K and 1 bar, and all else is at 0 K. With the Fermi level less than 0.28 eV below the conduction-band bottom its energy is below zero, so it would form until it had pushed the Fermi level back.", "The remaining notes are on the crystal's structure and ground state.", "The crystal lies 42 meV per atom above another structure of this formula, a measured one (COD 9004254) in space group Pbcn."], "on_the_method": {"known_error": "This sort of defect wasn't checked systematically, but donors' levels deeper than 0.1 eV were 0.4 eV from measured ones on average, and anion vacancies' 0.6 eV; formation energies were 0.5 eV off for Schottky and Frenkel pairs, nearly all in halides, and a like calculation of neutral oxygen vacancies was 0.8 eV off."}}, "run_times": {"this_property": ["Our DFT code, r²SCAN single point (12 atoms, 72 k-points): 15 s on 4 vCPUs (Intel Xeon).", "Our DFT code, HSE06 single point (12 atoms, 45 k-points): 11 s on 16 vCPUs (AMD EPYC).", "Our DFT code, r²SCAN single point with band energies (12 atoms, 192 k-points, bands at 4 k-points): 7 s on 4 vCPUs (Intel Xeon).", "Our DFT code, r²SCAN DFPT Γ-point phonons, permittivity and Born charges with their ground state (12 atoms, 72 k-points, further k-points of its own for the field's response): 22 s on 16 vCPUs (AMD EPYC).", "pydefect, finite-size charge corrections, 15 runs: 2 to 4 s each on 4 vCPUs (AMD EPYC), summing to 34 s.", "Its runs, timed or not, include those on the perfect crystal, and any on an element, but not those behind its hull of competing phases."]}}